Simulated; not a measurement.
{"formula": "Sc4Ni5Zn", "space_group": "P4/mmm", "property": "Bader charges", "method": {"name": "r²SCAN, with Bader's analysis of the density", "program": "our DFT code", "known_error": "In our tests on over 100 crystals, our DFT code's and VASP's mean charges of an element differed by 0.01 e in the median, and by about 0.3 e at most, in perchlorates, where our DFT code's match a calculation with all the electrons."}, "notes": ["Sites are numbered by element in the order of the structure's list, and are given only where an element's atoms differ by 0.05 e or more.", "A Bader charge is not an oxidation state: in a salt it's usually smaller, and in an alloy it also counts how the atoms share the space.", "Our own script averages the atoms' charges, and gives any maximum of the density on a bond between two like atoms of a non-metal or metalloid to those atoms.", "Electrons between the atoms, as in an electride, count as an atom's unless the density has a maximum there."], "structure": {"cell": {"a": 3.118, "c": 15.194}, "sites": [["Sc", "2g", 0, 0, 0.1051], ["Sc", "2g", 0, 0, 0.3142], ["Ni", "1c", 0.5, 0.5, 0], ["Ni", "2h", 0.5, 0.5, 0.2115], ["Ni", "2h", 0.5, 0.5, 0.417], ["Zn", "1b", 0, 0, 0.5]], "relaxed_in": "r²SCAN", "starting_structure": "a calculated one from the Alexandria database"}, "values": {"mean_charges_e": {"Sc": 1.48, "Ni": -1.21, "Zn": 0.09}, "charges_of_unlike_sites_e": {"Ni1": -1.47, "Ni2": -1.47, "Ni3": -0.81}, "mean_basin_volumes_Å3": {"Sc": 10.7, "Ni": 18.4, "Zn": 12.7}}, "ground_state": {"method": "r²SCAN", "program": "our DFT code", "energy_above_hull_meV_per_atom": 65, "magnetic_order": "none"}, "run_times": {"this_property": ["Our DFT code, r²SCAN single point with Bader charges (10 atoms, 576 k-points): 31 s on 4 vCPUs (AMD EPYC)."]}}